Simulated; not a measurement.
{"formula": "YScO2Se", "space_group": "P2_1/m", "property": "large polarons", "method": {"name": "r²SCAN, by Fröhlich's model and Feynman's solution of it, from the band masses, the Born charges and the vibrations at Γ", "program": "dft", "known_error": "In our tests on six simple semiconductors and halides, the electrons' coupling lay within 20% of the value that follows from measurements in five (listed by Devreese, arXiv:cond-mat/0004497) and was half of it in CuCl (whose measured phonon we took from memory), and holes, edges of d or f bands and compounds of Pb, Bi or Po weren't tested."}, "notes": ["Spin–orbit coupling is left out. Where an edge is made of the levels of Se, other than s levels, it can change that carrier's mass severalfold, and the other values change with the mass.", "Masses are in electron masses, at the polar phonons' energy from each band edge, and α is the Fröhlich coupling. The model leaves out short-range forces, which can trap a carrier whatever its α.", "Here k is in the reciprocal vectors of the cell that is given.", "The remaining notes are on the crystal's structure and ground state.", "The gap in r²SCAN is typically 20 to 30% too narrow, by our tests."], "values": {"electron_frohlich_coupling": 2.22, "electron_polaron_binding_meV": 106, "electron_polaron_mass_m_e": 1.3, "hole_frohlich_coupling": 2.52, "hole_polaron_binding_meV": 121, "hole_polaron_mass_m_e": 1.8, "mean_longitudinal_polar_phonon_meV": 46}, "structure": {"cell": {"a": 6.378, "b": 3.935, "c": 7.322, "beta": 110.66}, "sites": [["Y", "2e", 0.1879, 0.25, 0.4343], ["Sc", "2e", 0.1562, 0.25, 0.9269], ["O", "2e", 0.9691, 0.25, 0.1038], ["O", "2e", 0.9861, 0.25, 0.6333], ["Se", "2e", 0.5328, 0.25, 0.2551]], "relaxed_in": "r²SCAN", "starting_structure": "a calculated one from the Alexandria database"}, "ground_state": {"method": "r²SCAN", "program": "dft", "energy_above_hull_meV_per_atom": 5, "magnetic_order": "none"}, "notes_on_the_results": {"notes": ["ε∞ is 5.28 and ε₀ is 17.2, and 1/ε∞ − 1/ε₀, as a mean over directions, is 0.130. The longitudinal polar modes that screen most lie between 14 and 76 meV. One mean stands for them only roughly.", "Electrons, at a point near k = (0.5, 0.45, −0.5): the conductivity mass is 0.83, and α uses ⟨√m⟩² = 0.88. Summed over the polar modes, α is 2.22, and with a mean phonon of 46 meV the length √(ħ/2mω) is 9.7 Å. The polaron is bound by 106 meV, and its mass is 1.3. By direction and band, the masses run from about 0.59 to 1.8 or more, so one mass stands for them only roughly.", "Holes, at Γ: the conductivity mass is 0.76, and α uses ⟨√m⟩² = 1.2. Summed over the polar modes, α is 2.52, and with a mean phonon of 46 meV the length √(ħ/2mω) is 8.3 Å. The polaron is bound by 121 meV, and its mass is 1.8. With the band's anisotropy, the coupling adds to the polaron's mass, to first order, as α = 4.03 would in a round band. By direction and band, the masses run from about 0.26 to 10 or more, so one mass stands for them only roughly.", "Each band within 0.12 eV of an edge is calculated out to 0.4 Å⁻¹ from it, and interpolated smoothly between the calculated directions. The conductivity mass is from the carriers' mean squared speed in those bands, by Boltzmann's weights. Their kT is set to two fifths of the phonons' energy, so that a parabolic band's current would be carried at that energy.", "For the coupling and the range of masses, a band is taken as a parabola in each direction, which understates α and the polaron's mass where it flattens further out. Where it doesn't reach the phonons' energy, the parabola is fitted where it comes nearest to that, and is rough. In the coupling, a split-off band counts by its Boltzmann factor at 300 K, or is left out if it's over 0.04 eV away and flat in some direction. A polaron's mass is the conductivity mass times the factor that Feynman's whole solution gives for the ellipsoid that best fits its band."]}, "run_times": {"this_property": ["r²SCAN DFPT Γ-point phonons, permittivity and Born charges with their ground state (10 atoms, 54 k-points, further k-points of its own for the field's response): 26 s on 16 vCPUs (AMD EPYC).", "r²SCAN single point with band energies (10 atoms, 54 k-points, bands at 196 k-points): 7 s on 16 vCPUs (AMD EPYC).", "r²SCAN single point with band energies (10 atoms, 54 k-points, bands at 105 k-points): 18 s on 4 vCPUs (Intel Xeon).", "r²SCAN single point with band energies (10 atoms, 54 k-points, bands at 169 k-points): 24 s on 4 vCPUs (Intel Xeon).", "Together these used 12 vCPU-minutes."]}}